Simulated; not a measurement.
{"step": "AlH(CH3)2I* + TaI4* → Al(CH3)2I* + TaHI4*", "face": "Al₃Ta(110)", "about": "Part of a network of reactions for the thermal atomic layer deposition of Al3Ta on itself. The slab was cut from the crystal at rev-vdW-DF2's lattice (a = 3.846, c = 8.550 Å), and is 8.1 Å thick, with its lowest 57% of atoms held and Al outermost. In rev-vdW-DF2 it had the lowest surface energy of 23 endings of 9 low-index faces that aren't polar, each in its smallest cell, at chemical potentials midway between those of the film's equilibria with its two neighbouring solids. In rev-vdW-DF2's tests of this slab with Cl, CO and an adatom, a finer k-mesh than the energies' moved an energy of adsorption by up to 0.01 eV (0.7%), a wider cell (where the site was the same) by 0.01 eV (0.6%), and more held layers by 0.04 eV (2.3%), where the percentages are of those energies' mean size.", "method": "Plane-wave PAW DFT in our DFT code. rev-vdW-DF2 made the structures and vibrations, from starts that learned potentials proposed, and r²SCAN+rVV10, optB88-vdW and RPBE are single points on those structures. optB88-vdW is close kin to rev-vdW-DF2, so their agreement shows little, and RPBE has no dispersion, so it binds large fragments too weakly. A star marks what is adsorbed. Each fragment is alone in its cell on a clean face, where a film that grows is crowded and rough. Energies are electronic, with no zero-point energy unless they say so. The slab is Al66Ta18, with its lowest 48 atoms held, in a cell of 1.40 nm² by 27.5 Å, with a dipole correction. Its k-mesh is 2×2 shifted for structures and 3×3 for energies, which are extrapolated from a Gaussian smearing of 0.2 eV. Each energy had a search for lower electronic states. rev-vdW-DF2's also tested for a magnet, and the other methods have spin only where it found one. Wavenumbers are with the slab held still, so by the reduced mass the stretch of a bond to one of its atoms is too low, by up to about half where that atom is much the lighter. Reactants and products are each at their lowest found, and apart, from runs that aren't among those timed here. Atoms count as bonded within 1.22 times the sum of their covalent radii plus 0.1 Å, and hollows of different stacking aren't told apart.", "search": "The learned potential PET-MAD began 36 scans and 80 guesses with the bonds half made, and refined the lowest. Another learned potential climbed from 32 copies of the lowest tops. DFT tried 1 of the lowest paths, and a lower one may exist. Moves between sites and conformers are taken to be faster than the step. One calculator jumped between all these structures, which is the likely cause of any warning on its trajectory's energy.", "known_errors": ["Against 15 barriers of small molecules on Ru, Rh, Ir and NiAl, derived from measurements (three are those of functionals that match molecular beams, one of them RPBE), the mean absolute error was 0.41 eV (46% of the mean size) in rev-vdW-DF2, 0.50 (55%) in r²SCAN+rVV10, 0.35 (39%) in optB88-vdW and 0.16 (18%) in RPBE. On average rev-vdW-DF2 put the 7 from the gas 0.56 eV (77%) too low, the 5 splittings on the surface 0.29 eV (31%) too low and the 3 recombinations 0.28 eV (22%) too high. In rev-vdW-DF2, 29 differences between them of over 0.2 eV (0.87 on average) were 58% off, and 86% had the right sign. So rev-vdW-DF2 missed our pass mark (0.2 eV and 25%, with differences under 50% off and 85% right in sign). RPBE met it. Trends between faces are barely tested. No measured case had a halogen, a precursor or a large ligand, or was on Mo or a silicide.", "In all 26 whole reactions that were checked against tabulated enthalpies (of metal halides, carbonyls and RuO₄), all four methods put the way from the gaseous precursor to the film too far uphill, by a mean 1.6 to 1.9 eV a molecule (47% to 57% of the mean size). Their spread doesn't show this error, and how it's shared among the steps is unknown.", "A random 162 steps were searched again on PET-MAD alone, about three times as hard and from another seed. In rev-vdW-DF2 its top was over 0.1 eV lower (about 14% of a typical barrier) in 24, and that much higher in 11. Only 10 of the lower ones were converged saddles that lead to the products, and those were at most 0.5 eV lower.", "As a test of the program alone, VASP made r²SCAN+rVV10 single points on the same structures for 1099 steps of smaller fragments without spin. Its barriers differed from our DFT code's by a mean 0.004 eV (0.6% of their mean size), and by at most 0.03."], "outcome": "On the lowest proposed path DFT couldn't converge this step's saddle, so the barrier is only an estimate, which may be too high or too low. The top is no stationary point: DFT relaxed it with its reacting coordinates held where PET-MAD's path was highest, and with springs on any other bond within the adsorbate that was about to part. ", "reaction_energy_eV": {"rev-vdW-DF2": -0.16, "r²SCAN+rVV10": -0.31, "optB88-vdW": 0.0, "RPBE": 0.13, "range": "0.44 eV, 293% of their mean size (0.31 eV without RPBE)", "signs": "differ, but only by RPBE's"}, "in_rev-vdW-DF2": {"apart": {"AlH(CH3)2I*": "H to 1 Al; I to 1 Al", "TaI4*": "Ta to 4 Al and 1 Ta; I to 2 Al (×2); I to 1 Al (×2)", "Al(CH3)2I*": "Al to 3 Al and 1 Ta; C to 1 Al; I to 1 Al", "TaHI4*": "Ta to 3 Al and 1 Ta; H to 1 Ta; I to 1 Al (×4)"}, "at_the_top": {"bonds_to_the_slab_Å": {"Al1–Al(s)": [2.95, 3.13], "H10–Al(s)": [1.76, 2.02], "I11–Al(s)": [2.77], "Ta12–Ta(s)": [2.68], "Ta12–Al(s)": [2.85, 2.9, 2.96, 3.08], "I13–Al(s)": [2.89], "I14–Al(s)": [3.05, 3.05], "I15–Al(s)": [2.73], "I16–Al(s)": [2.73]}, "own_bonds_Å": {"Al1–C2": 1.99, "Al1–C6": 1.97, "Al1–I11": 2.83, "Ta12–I13": 2.92, "Ta12–I14": 2.92, "Ta12–I15": 3.02, "Ta12–I16": 3.05}, "bader_charge_e": -2.76, "bader_charges_e": {"Al1": 1.8, "C2": -0.7, "C6": -0.71, "I11": -0.71, "Ta12": 0.67, "I13": -0.54, "I14": -0.52, "I15": -0.59, "I16": -0.58}, "work_function_eV": {"clean": 4.01, "with_it": 4.68}, "d_band_centre_of_the_bonded_atoms_when_clean_eV": 0.47, "largest_move_of_a_slab_atom_Å": 0.44, "wavenumbers_cm-1": "599i 16 28 28 36 47 49 59 65 70 76 78 79 81 86 92 93 100 103 108 120 124 135 137 138 162 198 216 536 570 612 649 666 680 692 1153 1161 1260 1374 1377 1381 1396 2898 2922 2966 3003 3029 3038"}}, "notes": ["Past the top further bonds part, to give Al(CH3)2I* + TaHI3* + I*, so the path doesn't end at the equation's products, and any backward rate follows only from detailed balance."], "run_times": ["a search for a fragment's poses with the learned potential PET-MAD (95 atoms): 520 s on 16 vCPUs (Intel Xeon).", "a search for a step's saddles with the learned potential PET-MAD (100 atoms): 2,758 s on 16 vCPUs (Intel Xeon).", "rev-vdW-DF2 search for a saddle and its ends in our DFT code, with the learned potential PET-MAD choosing the steps (100 atoms): 5,152 s on 16 vCPUs (AMD EPYC).", "rev-vdW-DF2 relaxation of a slab in our DFT code (84 atoms): 35 s on 16 vCPUs (AMD EPYC).", "rev-vdW-DF2 single point on a slab in our DFT code, with a search for lower electronic states, 3 runs (84 to 100 atoms): 17 to 503 s each on 16 vCPUs (AMD EPYC).", "r²SCAN+rVV10 single point on a slab in our DFT code, with a search for lower electronic states, 2 runs (84 to 100 atoms): 101 to 869 s each on 16 vCPUs (AMD EPYC, Intel Xeon).", "optB88-vdW single point on a slab in our DFT code, with a search for lower electronic states, 2 runs (84 to 100 atoms): 38 to 61 s each on 16 vCPUs (AMD EPYC).", "RPBE single point on a slab in our DFT code, with a search for lower electronic states, 2 runs (84 to 100 atoms): 43 to 48 s each on 16 vCPUs (AMD EPYC).", "searches for saddles and their ends with a learned potential, and not DFT (100 atoms): 39 s on one shared H100.", "rev-vdW-DF2 force constants of an adsorbate by finite differences in our DFT code, 3 runs (100 atoms): 491 to 749 s each on 16 vCPUs (AMD EPYC)."]}